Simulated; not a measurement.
{"formula": "C13H11N", "space_group": "Pc", "property": "refractive index and optical absorption", "method": {"name": "r²SCAN+rVV10 by independent particles, moved to HSE06's gap, without excitons, local fields, phonons or spin–orbit coupling", "program": "dft", "known_error": "In our tests on three crystals of molecules or rare-gas atoms the refractive index was 6 to 9% too high, partly because their relaxed cells are denser than the measured ones."}, "notes": ["Local fields, which are strong in a molecule or a molecular ion, would lower the index most along its bonds, and can halve the birefringence.", "The onsets rest on HSE06's gap, which is too narrow in such crystals, and leave out excitons, which lower a real edge and so take back much of that error, or reverse it. In our two tests, that gap lay 0.3 and 0.4 eV above the measured edge of absorption.", "Coordinates of k are in the reciprocal axes of the conventional cell.", "The remaining notes are on the crystal's structure and ground state.", "In a crystal of molecules, the gap in r²SCAN+rVV10 was typically 35 to 45% narrower than by G₀W₀ in our tests."], "structure": {"cell": {"a": 5.694, "b": 7.351, "c": 11.186, "beta": 94.38}, "sites": [["C", "2a", 0, 0.1306, 0], ["C", "2a", 0.0693, 0.1321, 0.8837], ["C", "2a", 0.2808, 0.2169, 0.8592], ["C", "2a", 0.3252, 0.2903, 0.0692], ["C", "2a", 0.3552, 0.2135, 0.7381], ["C", "2a", 0.4098, 0.2988, 0.9566], ["C", "2a", 0.4979, 0.203, 0.4852], ["C", "2a", 0.5549, 0.2874, 0.7026], ["C", "2a", 0.5753, 0.2056, 0.3708], ["C", "2a", 0.6312, 0.2843, 0.5816], ["C", "2a", 0.7889, 0.288, 0.3495], ["C", "2a", 0.8448, 0.3679, 0.5589], ["C", "2a", 0.9229, 0.3694, 0.4442], ["H", "2a", 0.089, 0.4339, 0.4287], ["H", "2a", 0.2365, 0.1416, 0.6736], ["H", "2a", 0.3319, 0.1376, 0.4994], ["H", "2a", 0.4234, 0.3547, 0.1448], ["H", "2a", 0.4688, 0.1416, 0.2981], ["H", "2a", 0.5741, 0.369, 0.9458], ["H", "2a", 0.673, 0.3579, 0.7682], ["H", "2a", 0.8536, 0.2856, 0.2606], ["H", "2a", 0.8374, 0.0631, 0.0194], ["H", "2a", 0.9493, 0.4333, 0.632], ["H", "2a", 0.9622, 0.0649, 0.8124], ["N", "2a", 0.1243, 0.2074, 0.0931]], "relaxed_in": "r²SCAN+rVV10", "starting_structure": "a measured one from the Crystallography Open Database"}, "values": {"refractive_index_at_long_wavelengths": 1.91, "electronic_permittivity": 3.72, "refractive_index_at_589_nm": 2.03, "refractive_index_at_589_nm_by_polarisation": {"along b": 1.67, "at 34° from a": 1.86, "at 30° from c": 2.57}, "birefringence_at_long_wavelengths": 0.654, "birefringence_at_589_nm": 0.905, "abbe_number": 7.9, "onset_of_direct_absorption_at_1_per_μm_eV": 3.19, "onset_above_band_gap_eV": 0.11, "onset_of_direct_absorption_at_10_per_μm_eV": 3.26, "direct_absorption_at_589_nm_per_μm": 0, "efficiency_of_an_ideal_solar_cell_0.5_μm_thick_by_direct_absorption_percent": 2.9}, "ground_state": {"method": "r²SCAN+rVV10", "program": "dft", "energy_above_hull_meV_per_atom": 182, "magnetic_order": "none"}, "notes_on_the_results": {"notes": ["Every transition is moved up by 0.63 eV, which makes the least direct gap 3.08 eV, as in HSE06. That is also its band gap.", "The transition across r²SCAN+rVV10's least direct gap, at the zone-boundary point k = (0.5, 0, 0), is weak: its Kane energy 2|p|²/m is 0.02 eV, as a mean over polarisations. The first transition at that point whose mean Kane energy is 1 eV or more lies 0.15 eV higher.", "Some polarisation reaches 1 per μm at 3.17 eV, and at 4.12 eV all of them do, a spread of 0.95 eV. The first polarisation lies at 32° from c and the last along b, 90° apart. In between, the strongest absorption falls back to 0.87 per μm, at 4.00 eV.", "Up to 10 eV, the mean ε₂, smoothed by 0.1 eV, has peaks of 7.3 at 3.6 eV, 2.0 at 4.8 eV, 4.3 at 6.0 eV and 1.3 at 7.8 eV.", "The mean indices, the absorption, its onsets and the efficiency are from n and k averaged over the three principal polarisations, whose permittivities are the eigenvalues of the complex tensor. The electronic permittivity is the mean of those eigenvalues in the static limit, and so needn't be the mean index squared.", "Sunlight (AM1.5G) offers 1.4 mA/cm² above the band gap of 3.08 eV, of which a film 500 nm thick on a mirror, with no reflection at its front, absorbs 1.2. With only the radiative loss of a perfect absorber with that gap, a film's efficiency would be 2.9%.", "At photon energies where a polarisation has a negative ε₁ and an ε₂ under 0.05, it reflects light and hardly absorbs it, so its k counts as zero in the absorption, the onsets and the efficiency.", "The remaining notes are on the crystal's structure and ground state.", "Its volume ends 5% smaller than in the measured structure from which it began. The calculation leaves out thermal and zero-point expansion."]}, "run_times": {"this_property": ["HSE06 single point with band energies (50 atoms, 24 k-points, bands at 5 k-points): 25 s on 16 vCPUs (AMD EPYC).", "r²SCAN+rVV10 single point with independent-particle optics (50 atoms, 36 k-points, 18-point k-mesh for the optics, 185 bands, k·p interpolation between the k-points): 41 s on 16 vCPUs (AMD EPYC).", "r²SCAN+rVV10 single point with independent-particle optics (50 atoms, 36 k-points, 1 k-point for the optics, 64 empty bands): 28 s on 16 vCPUs (AMD EPYC).", "Together these used 25 vCPU-minutes."]}}